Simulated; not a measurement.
{"formula": "Rb8Fe2O7", "space_group": "P2_1/c", "property": "refractive index and optical absorption", "method": {"name": "r²SCAN+U by independent particles, moved to HSE06's gap, without excitons, local fields, phonons or spin–orbit coupling", "program": "dft", "known_error": "We have no test on magnets, and in our tests on 54 other crystals with direct gaps over 1.2 eV, it missed the refractive index measured below the gap by 3% on average."}, "notes": ["In a magnet one shift for all transitions is crude, and those within an ion's own shell, which colour many such crystals, are missing.", "The onsets share the error of HSE06's gap. In our tests on 44 magnetic insulators of 3d metals, HSE06 missed the measured gap, mostly an edge of absorption, by 0.7 eV on average, and was usually too wide.", "The remaining notes are on the crystal's structure and ground state.", "In our tests on oxides, the gap in r²SCAN with a U missed measured ones by 0.5 eV on average, and was about as often too wide as too narrow.", "r²SCAN+U can choose the wrong magnetic order, or give one to a crystal that really has none."], "structure": {"cell": {"a": 6.975, "b": 17.394, "c": 6.916, "beta": 118.98}, "sites": [["Rb", "4e", 0.2188, 0.1904, 0.4533], ["Rb", "4e", 0.2293, 0.5046, 0.9601], ["Rb", "4e", 0.235, 0.7109, 0.9507], ["Rb", "4e", 0.3623, 0.0806, 0.0051], ["Fe", "4e", 0.142, 0.5965, 0.5012], ["O", "2a", 0, 0, 0], ["O", "4e", 0.0425, 0.1763, 0.9956], ["O", "4e", 0.1651, 0.6042, 0.2398], ["O", "4e", 0.4197, 0.5997, 0.7586]], "relaxed_in": "r²SCAN+U (U = 2.5 eV on Fe)", "starting_structure": "a calculated one from the Materials Project"}, "values": {"refractive_index_at_long_wavelengths": 1.75, "electronic_permittivity": 3.07, "refractive_index_at_589_nm": 1.81, "refractive_index_at_589_nm_by_polarisation": {"along b": 1.79, "at 16° from a": 1.8, "at 45° from c": 1.82}, "birefringence_at_long_wavelengths": 0.022, "birefringence_at_589_nm": 0.029, "abbe_number": 18, "onset_of_direct_absorption_at_1_per_μm_eV": 3.03, "onset_above_band_gap_eV": 0.13, "onset_of_direct_absorption_at_10_per_μm_eV": 4.4, "direct_absorption_at_589_nm_per_μm": 0, "efficiency_of_an_ideal_solar_cell_0.5_μm_thick_by_direct_absorption_percent": 4.0}, "ground_state": {"method": "r²SCAN+U", "program": "dft", "energy_above_hull_meV_per_atom": 0, "magnetic_order": "antiferromagnetic"}, "notes_on_the_results": {"notes": ["Every transition is moved up by 0.85 eV, which makes the least direct gap 2.90 eV, as in HSE06. That is also its band gap.", "The transition across r²SCAN+U's least direct gap is weak: its Kane energy 2|p|²/m is 0.27 eV, as a mean over polarisations. That is summed over the 4 transitions within about 0.03 eV of the lowest. The first transition at that point whose mean Kane energy is 1 eV or more lies 2.19 eV higher.", "Some polarisation reaches 1 per μm at 2.99 eV, and at 3.42 eV all of them do, a spread of 0.43 eV. The first polarisation lies along a and the last along b, 90° apart.", "Up to 10 eV, the mean ε₂, smoothed, has peaks of 3.5 at 5.2 eV, 2.4 at 7.2 eV and 1.9 at 8.4 eV.", "Sunlight (AM1.5G) offers 2.4 mA/cm² above the band gap of 2.90 eV, of which a film 500 nm thick on a mirror, with no reflection at its front, absorbs 1.7. With only the radiative loss of a perfect absorber with that gap, a film's efficiency would be 4.0%."]}, "run_times": {"this_property": ["HSE06 single point with band energies (68 atoms, 4 k-points, bands at 1 k-point, spin-polarised): 4.2 min on 32 vCPUs (AMD EPYC).", "r²SCAN+U single point with independent-particle optics (68 atoms, 36 k-points, 314 empty bands, spin-polarised): 2.7 h on 32 vCPUs (AMD EPYC).", "r²SCAN+U single point with independent-particle optics (68 atoms, 36 k-points, 1 k-point for the optics, 150 empty bands, spin-polarised): 16 min on 16 vCPUs (AMD EPYC).", "Together these used 92 vCPU-hours."]}}